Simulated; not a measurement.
{"formula": "NbPOCl8", "space_group": "Pnma", "property": "effective masses", "method": {"name": "r²SCAN+rVV10 without spin–orbit coupling or phonons, as the bare bands' conductivity masses, averaged over each edge's carriers at 300 K", "program": "The DFT code and BoltzTraP2 26.3.1"}, "notes": ["A carrier's mass is the harmonic mean over directions.", "The distance to the next band is the least at one k-point, among the states within 0.1 eV of the edge.", "A density-of-states mass gives the effective density of states at 300 K, and can lie under the conductivity mass where a band isn't parabolic.", "Values are capped at 50 mₑ. A heavier mass is only rough, and the interpolation's noise can make it far too light.", "Coordinates of k are in the reciprocal axes of the conventional cell.", "The remaining notes are on the crystal's structure and ground state.", "In a crystal of molecules, the gap in r²SCAN+rVV10 was typically 35 to 45% narrower than by G₀W₀ in our tests."], "values": {"electron_mass_mₑ": 31, "electron_masses_by_direction_mₑ": {"along a": 20, "along b": 39, "along c": 46}, "electron_density_of_states_mass_mₑ": 22, "effective_density_of_conduction_states_at_300_K_per_cm3": 2.5e+21, "conduction_bottom_at": "near k = (0, 0.37, 0.2)", "distance_to_the_next_conduction_band_eV": 0.0, "hole_mass_mₑ": 14, "hole_masses_by_direction_mₑ": {"along b": 5.2, "along a": "over 50", "along c": "over 50"}, "hole_density_of_states_mass_mₑ": 13, "effective_density_of_valence_states_at_300_K_per_cm3": 1.2e+21, "valence_top_at": "Γ", "distance_to_the_next_valence_band_eV": 0.0}, "structure": {"cell": {"a": 16.064, "b": 8.018, "c": 8.75}, "sites": [["Nb", "4c", 0.1447, 0.25, 0.0899], ["P", "4c", 0.0758, 0.25, 0.7114], ["O", "4c", 0.0714, 0.25, 0.8807], ["Cl", "4c", 0.019, 0.25, 0.2227], ["Cl", "4c", 0.228, 0.25, 0.3005], ["Cl", "4c", 0.2619, 0.25, 0.9216], ["Cl", "4c", 0.4629, 0.25, 0.8753], ["Cl", "8d", 0.1339, 0.0536, 0.628], ["Cl", "8d", 0.1365, 0.5382, 0.0619]], "relaxed_in": "r²SCAN+rVV10", "starting_structure": "a calculated one from the Materials Project"}, "ground_state": {"method": "r²SCAN+rVV10", "program": "dft", "energy_above_hull_meV_per_atom": 0, "magnetic_order": "none"}, "notes_on_the_results": {"notes": ["The conduction band comes within 0.02 eV of its bottom at the zone-boundary point k = (0, 0.5, 0) too.", "Holes, whose edge lies at Γ: 5.20 mₑ along b, 69 along a and 83 along c, with a harmonic mean of 13.7. Their density-of-states mass, with all bands and valleys, is 13.1 mₑ. At the edge's own wavevector, the next band lies 0.01 eV lower. Among the states within 0.1 eV of the edge, that vertical distance falls to zero."], "on_the_method": {"known_error": "We have no test on crystals of molecules or on bands as narrow as its electrons' and holes', whose masses depend strongly on the functional, and whose real carriers often hop as small polarons."}}, "run_times": {"this_property": ["r²SCAN+rVV10 single point with band energies, 6 runs (44 atoms, 8 k-points): from 17 s (bands at 2 k-points) to 4.7 min (bands at 320 k-points) on 16 vCPUs (Intel Xeon), summing to 11 min.", "BoltzTraP2, band interpolation and Boltzmann transport (44 atoms, 23 bands, 127 irreducible k-points): 3 s on 4 vCPUs (AMD EPYC).", "Together these used 2.9 vCPU-hours."]}}